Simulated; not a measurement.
{"formula": "Li2Ba2SbAs", "space_group": "P-6m2", "property": "self-trapping of a carrier as a small polaron", "of": {"carrier": "electron"}, "method": {"name": "r²SCAN+rVV10 supercell at one k-point, searched from several distortions in PBEsol, with the carrier's self-interaction avoided by taking its energy from an orbital of the distorted, neutral cell and its forces from a run with a twentieth of it", "program": "VASP 6.6.1, with our DFT code for the permittivities", "known_error": "In 34 cases in oxides and halides, of which only three were free holes, it agreed with measurement on whether a carrier traps itself."}, "notes": ["A starting distortion around a single atom was calculated for Ba, and for no other element.", "Only a few of the crystal's bonds and sites were distorted, so a trap elsewhere isn't ruled out.", "The values leave out spin–orbit coupling.", "The remaining notes are on the crystal's structure and ground state.", "Without spin–orbit coupling, a narrow gap in r²SCAN+rVV10 of a compound of Sb, Te, Hg or Tl can be too wide as well as too narrow.", "With spin–orbit coupling a gap in r²SCAN+rVV10 is usually too narrow, so it needn't be nearer the real one than the gap without."], "values": {"trapping_energy_eV": 0.0}, "structure": {"cell": {"a": 4.76, "c": 8.955}, "sites": [["Li", "1a", 0, 0, 0], ["Li", "1d", "1/3", "2/3", 0.5], ["Ba", "2i", "2/3", "1/3", 0.2402], ["Sb", "1b", 0, 0, 0.5], ["As", "1c", "1/3", "2/3", 0]], "relaxed_in": "r²SCAN+rVV10", "starting_structure": "a calculated one from the Open Quantum Materials Database"}, "ground_state": {"method": "r²SCAN+rVV10", "program": "our DFT code", "energy_above_hull_meV_per_atom": 14, "magnetic_order": "none"}, "notes_on_the_results": {"notes": ["The supercell has 48 atoms, and its images lie 9.5 Å apart. In that cell, at one mean-value k-point, away from Γ, VASP relaxed one starting distortion with PBEsol, in which it never bound the electron, and then that one with r²SCAN+rVV10. In r²SCAN+rVV10, at that k-point, the undistorted cell's lowest empty orbital is 80% on Ba and 11% on Li, counting only what lies within spheres about the atoms, which would miss much of it if it is s-like.", "No self-trapped electron was found. From the likeliest starting structure it spread too far to count as localised in both functionals, even when the forces that it exerts on the atoms were artificially increased. So the trapping energy is given as 0. A large polaron, wider than the cell, isn't ruled out."]}, "run_times": {"this_property": ["Our DFT code, r²SCAN single point, 2 runs (6 atoms): 8 s (75 k-points) and 16 s (320 k-points) on 4 vCPUs (Intel Xeon).", "Our DFT code, r²SCAN single point with band energies, 2 runs (6 atoms, 75 k-points): 9 s (bands at 18 k-points) and 17 s (bands at 56 k-points) on 4 vCPUs (Intel Xeon).", "Our DFT code, r²SCAN DFPT Γ-point phonons, permittivity and Born charges with their ground state (6 atoms, 196 k-points, further k-points of its own for the field's response): 49 s on 16 vCPUs (Intel Xeon)."]}}